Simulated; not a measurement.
{"formula": "Hf2RhAu", "space_group": "C2/m", "property": "optical response and colour of a metal", "method": {"name": "r²SCAN", "program": "dft", "known_error": "In our tests on 21 metals, its reflectance near 633 nm missed the measured one by 4 percentage points in the median, but by 19 to 28 in copper, TiN and AuAl₂, and in an earlier test by 38 in VN."}, "notes": ["The spectrum is that of independent particles, without local fields or spin–orbit coupling. The free electrons' damping isn't calculated, but taken as 0.1 eV. The transitions between bands are smeared by 0.1 eV, and their lifetimes, which would smooth peaks and dips, are left out.", "A reflectance is a flat surface's at normal incidence, and the colour is that of its mirror reflection in daylight. They and ε are means over polarisations. The film is free-standing and has that mean ε, and the sunlight is AM1.5G. The sphere is far smaller than the wavelength, and a value for a range is a mean over photon energy.", "r²SCAN puts the filled d bands of Au too high, so any transitions from them begin too low, in a true metal by some tenths of an eV.", "The lowest plasmon is taken as the first energy at which ε₁ rises through zero with an ε₂ under 2, or under 5 if that zero is sharp. The strongest peak of energy loss can lie far higher. Over 8 eV ε₁ often grazes zero, so the plasmon can be many eV wide, and another zero could have counted. Its energy hasn't been tested against measurement."], "structure": {"cell": {"a": 13.512, "b": 3.315, "c": 8.732, "beta": 129.78}, "sites": [["Hf", "4i", 0.1356, 0, 0.2469], ["Hf", "4i", 0.1489, 0, 0.7859], ["Rh", "4i", 0.4086, 0, 0.0355], ["Au", "4i", 0.4082, 0, 0.5334]], "relaxed_in": "r²SCAN", "starting_structure": "a guess, made by putting other elements into another crystal's structure, and relaxing or resizing it with learned potentials"}, "values": {"unscreened_plasma_energy_of_free_electrons_eV": 3.05, "least_unscreened_plasma_energy_over_polarisations_eV": 2.2, "polarisation_of_plasmon_and_onset": "in the direction in which the crystal conducts best", "lowest_plasmon_eV": 13.12, "interband_onset_eV": null, "reflectance_percent": {"450 nm": 43, "550 nm": 52, "633 nm": 56, "650 nm": 57}, "permittivity_at_633_nm": {"ε1": -3.5, "ε2": 18}, "interband_ε2": {"0.5 eV": 62, "0.75 eV": 57, "1 eV": 41, "1.25 eV": 36, "1.5 eV": 28, "2 eV": 17, "3 eV": 13, "5 eV": 12}, "plasmonic_quality_−ε1/ε2_at_633_nm": 0.2, "colour_CIELAB": {"L*": 77, "a*": 2, "b*": 8, "C*": 9}, "sunlight_absorbed_by_an_opaque_piece_percent": 43, "daylight_through_a_10_nm_film_percent": 30, "width_of_hyperbolic_range_eV": 0.0, "absorption_of_a_small_sphere_in_water_um2_per_um3": {"400 to 700 nm": 17, "700 to 1350 nm": 4.6}, "mean_interband_ε2_from_800_to_2500_nm": 44}, "ground_state": {"method": "r²SCAN", "program": "dft", "energy_above_hull_meV_per_atom": 0, "magnetic_order": "none"}, "notes_on_the_results": {"notes": ["The free electrons' plasma energy is 3.05 eV (3.8 along b, 3.0 at 14° from c and 2.2 at 54° from a). The plasmon is given for light polarised in the direction in which the crystal conducts best. That polarisation's ε₁ first rises through zero at 2.59 eV, but with an ε₂ of 9.4 that is too damped to count as a plasmon. The lowest zero that is sharp, or has little loss, is the plasmon at 13.12 eV.", "For light polarised in the direction in which the crystal conducts best, the ε₂ of the transitions between bands is already over 1 at 0.3 eV, the lowest energy that is looked at, so no onset is given. A clear window, in which it stays under 1 just above the plasmon, is looked for only where the plasmon lies under 5 eV.", "At 633 nm, by axis, ε is −11 + 18i along b, −1.3 + 20i at 55° from a and 1.4 + 15i at 16° from c. Depending on the polarisation, the reflectance runs from 48 to 66%, a contrast of 18 points.", "The absorption of a small sphere of it in water has no strong, clear peak between 0.5 and 5 eV, but rises to 41 μm² per μm³ by 5 eV. The sphere's plasmon needs ε₁ near −3.5 and a small ε₂.", "From 0.3 eV, the lowest energy that is looked at, to 1.77 eV, ε₁ is negative for one polarisation and positive for another, and that is the widest of several such stretches. But to count as hyperbolic it has to be larger in size than ε₂ in both, and no such range is 0.05 eV wide. Within that stretch it comes nearest at 0.84 eV, where ε is −18 + 69i along b and 12 + 47i nearly perpendicular to the bc plane."]}, "run_times": {"this_property": ["r²SCAN single point with independent-particle optics (8 atoms, 400 k-points, 165 bands, k·p interpolation between the k-points): 3.8 min on 4 vCPUs (AMD EPYC)."]}}